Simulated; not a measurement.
{"formula": "Zr5Ru4Ir", "space_group": "P4/mmm", "property": "relaxed structure and formation energy", "method": {"name": "r²SCAN", "program": "dft", "known_error": "On alloys and other crystals with few anions or none in our tests, it missed measured formation enthalpies by 0.05 eV per atom and volumes by 1.5% on average. Its competing phases and elements may have used any of our builds. Put on one zero, their energies agreed within 0.13 meV per atom in nine of ten, but about one magnetic run in fifty ended in another state."}, "notes": ["A learned potential took the relaxation's first steps, and DFT finished it. No distortion of lower symmetry was looked for, except any that an order of spins or orbitals brings, so the crystal may be unstable against one.", "The values with spin–orbit coupling rest on a further run, with no atom moved. All the others leave it out.", "The hull is built from a list of measured and predicted phases of these elements, in the same method. Most of those were relaxed by a learned potential and then loosely by DFT, which in a few left the potential's cell as it was.", "In our tests the cohesive energies of 22 transition metals missed by 0.4 eV per atom on average, and a compound carries its elements' errors in proportion.", "The states at the Fermi level are averaged over about 0.1 eV.", "A label such as Zr1 counts that element's sites, in the structure's order.", "The formation energy is relative to ω-Zr (lower in r²SCAN than its usual form), hcp Ru and fcc Ir.", "Our list of phases has no other structure of this formula, so none was compared."], "structure": {"cell": {"a": 3.277, "c": 16.215}, "sites": [["Zr", "1a", 0, 0, 0], ["Zr", "2g", 0, 0, 0.1998], ["Zr", "2g", 0, 0, 0.3995], ["Ru", "2h", 0.5, 0.5, 0.1003], ["Ru", "2h", 0.5, 0.5, 0.3007], ["Ir", "1d", 0.5, 0.5, 0.5]], "relaxed_in": "r²SCAN", "before_relaxation": {"source": "a calculated one from the Alexandria database", "space_group": "P4/mmm", "cell": {"a": 3.294, "c": 16.284}, "sites": [["Zr", "1a", 0, 0, 0], ["Zr", "2g", 0, 0, 0.1999], ["Zr", "2g", 0, 0, 0.3996], ["Ru", "2h", 0.5, 0.5, 0.1002], ["Ru", "2h", 0.5, 0.5, 0.3005], ["Ir", "1d", 0.5, 0.5, 0.5]]}}, "values": {"formation_energy_eV_per_atom": -0.749, "energy_above_hull_meV_per_atom": 22, "cohesive_energy_eV_per_atom": 6.82, "band_gap_eV": 0.0, "states_at_fermi_level_per_eV_per_atom": 0.34, "unenhanced_sommerfeld_coefficient_mJ_per_K2_per_mol_of_atoms": 0.8, "density_g_per_cm3": 10.04, "volume_Å3_per_atom": 17.41, "magnetic_order": "none", "formation_energy_with_spin_orbit_eV_per_atom": -0.747, "band_gap_with_spin_orbit_eV": 0.0, "states_at_fermi_level_with_spin_orbit_per_eV_per_atom": 0.34, "dimensions_of_bonding": 3, "is_polar": false, "nearest_neighbours_Å": {"Zr–Ru": 2.82, "Zr–Ir": 2.83}, "neighbours": {"Zr1": "8 Ru at 2.83 Å and 6 Zr (2 at 3.24 and 4 at 3.28 Å)", "Zr2": "8 Ru (4 at 2.82 and 4 at 2.84 Å) and 6 Zr (2 at 3.24 and 4 at 3.28 Å)", "Zr3": "4 Ru at 2.82 Å, 4 Ir at 2.83 Å and 6 Zr (1 at 3.24, 1 at 3.26 and 4 at 3.28 Å)", "Ru1": "8 Zr (4 at 2.82 and 4 at 2.83 Å) and 6 Ru (2 at 3.25 and 4 at 3.28 Å)", "Ru2": "8 Zr (4 at 2.82 and 4 at 2.84 Å), 1 Ir at 3.23 Å and 5 Ru (1 at 3.25 and 4 at 3.28 Å)", "Ir": "8 Zr at 2.83 Å, 2 Ru at 3.23 Å and 4 Ir at 3.28 Å"}, "lowest_mixture_of_other_formulas": [{"formula": "ZrRu", "space_group": "Pm-3m", "share_of_atoms": 0.8, "formation_energy_eV_per_atom": -0.72, "structure_is_from": "the Materials Project"}, {"formula": "ZrIr", "space_group": "Cmcm", "share_of_atoms": 0.2, "formation_energy_eV_per_atom": -0.972, "structure_is_from": "the Materials Project"}], "energy_above_that_mixture_meV_per_atom": 22}, "notes_on_the_results": {"notes": ["No lower state came from starting with parallel or opposed spins. The first, coarse run had moments, which died in the relaxation."]}, "run_times": {"relaxation_and_ground_state": ["The learned potential PET-MAD, first guess at the structure, which DFT may not use (10 atoms): 15 s on 4 vCPUs (AMD EPYC).", "r²SCAN single point, 6 runs (10 atoms): from 14 s (50 k-points, spin-polarised) to 28 s (484 k-points) on 4 vCPUs (AMD EPYC), summing to 2.0 min.", "r²SCAN single point, 4 runs (20 atoms, 128 k-points, spin-polarised, light settings): 11 to 15 s each on 16 vCPUs (AMD EPYC), summing to 54 s.", "r²SCAN relaxation, 2 runs (10 atoms, 256 k-points, spin-polarised, 5 steps): 18 s each on 16 vCPUs.", "r²SCAN single point with band energies (10 atoms, 288 k-points, bands at 141 k-points): 10 s on 16 vCPUs (AMD EPYC).", "r²SCAN single point with density of states (10 atoms, 98 k-points, 784-point k-mesh for the density of states): 21 s on 4 vCPUs (AMD EPYC).", "r²SCAN+SOC single point with density of states (10 atoms, 98 k-points, 784-point k-mesh for the density of states): 20 s on 16 vCPUs (AMD EPYC).", "Together these used 43 vCPU-minutes."]}}